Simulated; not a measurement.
{"formula": "LiSrTa2O6F", "space_group": "Imma", "property": "spin–orbit splittings at the band edges", "method": {"name": "r²SCAN with spin–orbit coupling", "program": "dft", "known_error": "In our tests on 11 semiconductors with no atom heavier than tellurium, r²SCAN's split-off energies were typically 5% under the measured ones (in Carrier and Wei, arXiv:cond-mat/0403409), while its gaps are usually too narrow, and its spin splittings have had only one test against measurement (Sakano et al., arXiv:1205.3005)."}, "notes": ["The bands, and so the gap, were made self-consistent with spin–orbit coupling, with no atom moved.", "The crystal has an inversion, which with time reversal keeps every level twofold, so no band's spins are split.", "Coordinates of k are in the reciprocal axes of the conventional cell.", "The remaining notes are on the crystal's structure and ground state.", "In a wide-gap oxide of Ti, V, Nb, Ta, Mo or W, the gap in r²SCAN is typically 0 to 15% below the measured edge of absorption, by our tests."], "structure": {"cell": {"a": 7.352, "b": 7.449, "c": 10.438}, "sites": [["Li", "4c", 0.25, 0.25, 0.25], ["Sr", "4a", 0, 0, 0], ["Ta", "4b", 0, 0, 0.5], ["Ta", "4d", 0.25, 0.25, 0.75], ["O", "4e", 0, 0.25, 0.4384], ["O", "4e", 0, 0.25, 0.8212], ["O", "16j", 0.1941, 0.0603, 0.6244], ["F", "4e", 0, 0.25, 0.1502]], "relaxed_in": "r²SCAN", "starting_structure": "a calculated one from the Materials Project"}, "values": {"r²SCAN_gap_without_the_coupling_eV": 4.21, "r²SCAN_gap_with_the_coupling_eV": 4.14, "valence_top_at": "near k = (0, 0.75, 0)", "conduction_bottom_at": "Γ", "valence_spin_splitting_meV": 0, "valence_spin_splitting_coefficient_α_eV_Å": 0, "conduction_spin_splitting_meV": 0, "conduction_spin_splitting_coefficient_α_eV_Å": 0}, "ground_state": {"method": "r²SCAN", "program": "dft", "energy_above_hull_meV_per_atom": 30, "magnetic_order": "none"}, "notes_on_the_results": {"notes": ["Without the coupling, neither edge is a threefold level that lies clear of the other bands, so no split-off energy is given."]}, "run_times": {"this_property": ["r²SCAN+SOC single point with band energies (22 atoms, 3×3×3 k-mesh, with a search for the band edges over many further k-points): 12 s on 16 vCPUs (Intel Xeon)."]}}